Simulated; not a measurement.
{"title": "Co-reactant's ligand exchange, on α-cristobalite SiO₂(101) with 4.9 single silanols per nm²: first SiPh(OMe)₃ binds at O–H and loses OMe as MeOH; and in this step H₂O replaces the grafted group's OMe with OH, releasing MeOH", "sort": "co-reactant's ligand exchange", "process": "Steps of this sort occur in a co-reactant's half-cycle of atomic layer deposition. These molecules and this surface are one of many combinations that were calculated for comparison, and need not be a working process.", "equation": "O–SiPh(OMe)₂* + H₂O → O–SiPh(OH)(OMe)* + MeOH", "notation": "A star marks what is bound to the surface. The atoms before a grafted atom count the surface's hydrogens that its ligands have taken, and it may be bonded to more. Ph is phenyl and OMe is methoxo.", "surface": "α-cristobalite SiO₂(101) with 4.9 single silanols per nm², carrying the product of O–H* + SiPh(OMe)₃ → O–SiPh(OMe)₂* + MeOH. Its Si atom is bonded to one O of the face's own", "molecules": ["SiPh(OMe)₃, trimethoxy(phenyl)silane", "H₂O, water", "MeOH, methanol"], "series": [{"series": "on several surfaces: first SiPh(OMe)₃ binds at X–H and loses OMe as MeOH; and in this step H₂O replaces the grafted group's OMe with OH, releasing MeOH", "what_changes": "the surface", "here": "α-cristobalite SiO₂(101) with 4.9 single silanols per nm²"}, {"series": "on α-cristobalite SiO₂(101) with 4.9 single silanols per nm²: first a precursor of Si binds at O–H and loses OMe as MeOH; and in this step H₂O replaces the grafted group's OMe with OH, releasing MeOH", "what_changes": "the rest of the precursor", "here": "SiPh(OMe)₃"}, {"series": "on α-cristobalite SiO₂(101) with 4.9 single silanols per nm²: first SiPh(OMe)₃ binds at O–H and loses OMe as MeOH; and in this step H₂O replaces the grafted group's L with OH, releasing HL", "what_changes": "which ligand L reacts", "here": "OMe"}, {"series": "on α-cristobalite SiO₂(101) with 4.9 single silanols per nm²: first SiPh(OMe)₃ binds at O–H and loses OMe as MeOH; and in this step H₂O replaces the grafted group's OMe with OH, releasing MeOH, with or without a helper, whose own adsorption counts in energies from the gas", "what_changes": "the helping molecule", "here": "none"}], "method": {"slab": "The slab was cut from the bulk crystal, with two sheets of tetrahedra. Its lowest layers are held at the bulk's places, and their cut bonds are capped with H. Its top was annealed with the learned potential PET-MAD-S 1.6, and r²SCAN+rVV10 then chose among several forms. The cell has r²SCAN+rVV10's own lattice constants. For this record DFT relaxed all but the 40 held atoms of the slab's 133 (Si₃₃C₈H₂₆O₆₆), in a periodic cell of 12.86 by 12.86 Å at 99° (1.63 nm²) that is 27.5 Å high.", "dft": "Plane-wave PAW DFT in our DFT code, with a cutoff of 540 eV (around which the plane waves fade out), the Γ point alone, Gaussian smearing of 0.01 eV and a dipole correction. Each gas is one molecule in a box, at the same cutoff. Structures were converged on r²SCAN+rVV10's own forces, to 0.03 eV/Å unless a doubt says otherwise, by our optimiser, in which a learned potential only chooses the next point. Each energy is then a single point with a search for lower electronic states, magnetic ones included. The values in HSE06-D3(BJ), rev-vdW-DF2, RPBE and ωB97M-V are such single points on r²SCAN+rVV10's structures, and not those methods' own minima or saddles. RPBE has no dispersion term, so can put a state that dispersion binds, as it does a large adsorbed molecule, far too high.", "search": "Paths were searched with the potential PET-MAD (PET-MAD-S 1.6, learned from r²SCAN without spin), with D3(BJ) added. From 6 choices of reacting atoms it relaxed 224 poses with the bonds half made, tried to climb from 32 of them to saddles, and drove the bonds from 20 other starts, and found 44 paths, repeats included. The choices were of these sorts: at the grafted Si, with the molecule's hydrogen going straight to the OMe; at the grafted Si, with the molecule's proton passed on by an OH bonded to one Si. A second learned potential made 175 further searches for saddles and relaxed 200 poses of the adsorbed gas. The path that is given began as the second potential's proposal. 8 of the lowest paths were then tried in DFT. The record gives one that runs downhill from the gas if there is one, and otherwise the lowest, preferring those without side reactions. Each saddle has a negative curvature in DFT, and was followed down on both sides. A lower path, or another reaction altogether, may exist. Any barrier between the gas and the path's start wasn't searched for in DFT.", "zero_point_terms": "They are harmonic, from the vibrations of 15 atoms at and around the reacting bonds, with all the others held. Each is for r²SCAN+rVV10's own states, and needn't suit a method whose value is between others.", "warnings": "The optimiser's points go through the program's interface for dynamics, which can warn of a trajectory's energy whenever the search jumps to an unrelated structure. A real change of electronic state at a given structure shows against its single point, and is then listed as a doubt."}, "known_errors": ["This sort of step missed our check against measurements. Against 4 measured apparent activation energies, of silanes with silica's OH and of water with Al–CH₃, with zero-point terms added, r²SCAN+rVV10 was off by 0.27 eV on average (31% of their mean size), and too low in 2. On the same structures the error was 0.26 eV (30%) in HSE06-D3(BJ), 0.28 eV (33%) in rev-vdW-DF2, 0.48 eV (56%) in RPBE. Of 5 differences over 0.3 eV between those cases, r²SCAN+rVV10 had the right sign in 3, and was off by 0.45 eV (55%) on average. One reference was measured in supercritical CO₂, and one is our slope through two measured rates. No barrier of a metal precursor, or on a nitride, was checked. As a rough test of energies, one molecule's ligand exchanges in r²SCAN+rVV10 released this share of a whole cycle's measured heat, which includes the film's condensation: 72% for Al₂O₃.", "In 97 random steps of this kind, searched with one potential, a second search with twice the tries found a path more than 0.1 eV lower, or one with no barrier, in 16, where barriers averaged 0.9 eV. Three slower ones hadn't ended, and neither search can find a mechanism that wasn't among its routes.", "On our structures, mostly of non-metals, VASP's single points repeated 133 of r²SCAN+rVV10's barriers to 0.008 eV on average (1% of their mean size), and 159 reaction energies to 0.012 eV (1%). A finer k-mesh moved such values by under 0.01 eV on average (under 1%), and by 0.17 eV at most.", "Energies are electronic ones, extrapolated to no smearing, with no zero-point, thermal or entropy terms and no spin–orbit coupling. They hold for this slab and coverage, and the slab's size wasn't varied for this case."], "doubts": ["Some of these results are doubtful; see the notes after them."], "reacting_bonds": {"site_and_mechanism": "at the grafted Si, with the molecule's proton passed on by an OH bonded to one Si", "bonds_to_form": ["Si112–O134", "H135–O105", "H102–O130"], "bonds_to_break": ["O134–H135", "O105–H102", "Si112–O130"]}, "outcome": "One saddle was found on the path.", "values": [{"quantity": "barrier", "definition": "The energy of the saddle less that of the adsorbed complex. The path itself starts 1.16 eV above the latter, and no barrier between those two was calculated.", "eV": {"r²SCAN+rVV10": 1.22, "HSE06-D3(BJ)": 1.41, "rev-vdW-DF2": 1.2, "RPBE": 1.41, "ωB97M-V": 1.38}, "agreement": "The slab's 4 methods with dispersion span 0.21 eV, or 17% of r²SCAN+rVV10's value.", "zero_point_term_to_add_eV": {"r²SCAN+rVV10": -0.09}}, {"quantity": "saddle's energy from the gas", "definition": "The energy of the saddle less that of the reactants apart. It's negative where the saddle lies below the gas's level.", "eV": {"r²SCAN+rVV10": 0.41, "HSE06-D3(BJ)": 0.62, "rev-vdW-DF2": 0.48, "RPBE": 1.17, "ωB97M-V": 0.63}, "agreement": "The slab's 4 methods with dispersion agree on the sign, and span 0.22 eV, or 54% of r²SCAN+rVV10's value. RPBE, without dispersion, has the same sign as r²SCAN+rVV10.", "zero_point_term_to_add_eV": {"r²SCAN+rVV10": 0.03}}, {"quantity": "reverse barrier", "definition": "The energy of the saddle less that of the path's end.", "eV": {"r²SCAN+rVV10": 1.09, "HSE06-D3(BJ)": 1.23, "rev-vdW-DF2": 1.09, "RPBE": 1.4, "ωB97M-V": 1.24}, "agreement": "The slab's 4 methods with dispersion span 0.15 eV, or 14% of r²SCAN+rVV10's value.", "zero_point_term_to_add_eV": {"r²SCAN+rVV10": -0.1}}, {"quantity": "adsorption energy", "definition": "The energy of the adsorbed complex less that of the reactants apart. It's negative where the gas binds, before it reacts. Only places near the reacting sites were searched.", "eV": {"r²SCAN+rVV10": -0.8, "HSE06-D3(BJ)": -0.8, "rev-vdW-DF2": -0.72, "RPBE": -0.24, "ωB97M-V": -0.75}, "agreement": "The slab's 4 methods with dispersion agree on the sign, and span 0.08 eV, or 10% of r²SCAN+rVV10's value. RPBE, without dispersion, has the same sign as r²SCAN+rVV10.", "zero_point_term_to_add_eV": {"r²SCAN+rVV10": 0.11}}, {"quantity": "reaction energy", "definition": "The energy of the products apart less that of the reactants apart. It's negative where the step releases energy. The surface after was relaxed from this path's end, and may not be in its lowest form.", "eV": {"r²SCAN+rVV10": 0.08, "HSE06-D3(BJ)": 0.09, "rev-vdW-DF2": 0.1, "RPBE": -0.06, "ωB97M-V": 0.11}, "agreement": "The slab's 4 methods with dispersion agree on the sign, and span 0.03 eV. RPBE, without dispersion, has the opposite sign to r²SCAN+rVV10.", "zero_point_term_to_add_eV": {"r²SCAN+rVV10": 0.06}}, {"quantity": "reaction energy to the lowest product found", "definition": "The same equation's energy, to the lowest product of a separate search over sites and conformers, which a learned potential proposed and DFT relaxed. No path to that product was calculated. This case's series take this value. Its route or site, before it relaxed: at the grafted Si, with the molecule's hydrogen going straight to the OMe. In it Si112 is bonded to O98, O134, O125 and C118; O134 is bonded to H136 and Si112.", "eV": {"r²SCAN+rVV10": -0.05, "HSE06-D3(BJ)": -0.04, "rev-vdW-DF2": -0.03, "RPBE": -0.16, "ωB97M-V": -0.03}, "agreement": "The slab's 4 methods with dispersion agree on the sign, and span 0.02 eV. RPBE, without dispersion, has the same sign as r²SCAN+rVV10."}, {"quantity": "reaction energy before anything leaves", "definition": "The energy of the path's end less that of the reactants apart.", "eV": {"r²SCAN+rVV10": -0.68, "HSE06-D3(BJ)": -0.61, "rev-vdW-DF2": -0.61, "RPBE": -0.23, "ωB97M-V": -0.61}, "agreement": "The slab's 4 methods with dispersion agree on the sign, and span 0.07 eV, or 10% of r²SCAN+rVV10's value. RPBE, without dispersion, has the same sign as r²SCAN+rVV10.", "zero_point_term_to_add_eV": {"r²SCAN+rVV10": 0.12}}, {"quantity": "desorption energy of what leaves", "definition": "The energy of the products apart less that of the path's end. It includes the surface's relaxation afterwards, and no barrier to it was searched for.", "eV": {"r²SCAN+rVV10": 0.76, "HSE06-D3(BJ)": 0.7, "rev-vdW-DF2": 0.71, "RPBE": 0.17, "ωB97M-V": 0.72}, "agreement": "The slab's 4 methods with dispersion agree on the sign, and span 0.06 eV, or 8% of r²SCAN+rVV10's value. RPBE, without dispersion, has the same sign as r²SCAN+rVV10.", "zero_point_term_to_add_eV": {"r²SCAN+rVV10": -0.07}}], "rate_constants": {"about": "log₁₀ of rates in s⁻¹ over one saddle at one site, by harmonic transition-state theory. Each takes its method's energies, and r²SCAN+rVV10's quantum vibrations of the atoms that the zero-point terms cover, with those under 50 cm⁻¹ raised to that. The spread is that of the methods with dispersion. It isn't the whole error, since tunnelling, other paths, anharmonic motion and the other atoms' entropy are left out. None is given where a barrier is too low for the theory, or from a molecule that the method binds by under 3kT. They haven't been checked against measurements, and aren't rates of growth or etching.", "tables": [{"of": "From the gas over the saddle. It's for a free site and an ideal gas at 1 Torr, and holds while adsorbed molecules mostly desorb again. None is given where they would mostly fill the site.", "rates": [{"celsius": 100, "log10_per_second": {"r²SCAN+rVV10": -4.6, "HSE06-D3(BJ)": -7.4, "rev-vdW-DF2": -5.5, "RPBE": -14.8, "ωB97M-V": -7.6}, "spread_in_decades": 3.0}, {"celsius": 200, "log10_per_second": {"r²SCAN+rVV10": -3.5, "HSE06-D3(BJ)": -5.8, "rev-vdW-DF2": -4.3, "RPBE": -11.6, "ωB97M-V": -5.9}, "spread_in_decades": 2.4}, {"celsius": 300, "log10_per_second": {"r²SCAN+rVV10": -2.9, "HSE06-D3(BJ)": -4.7, "rev-vdW-DF2": -3.5, "RPBE": -9.5, "ωB97M-V": -4.8}, "spread_in_decades": 1.9}, {"celsius": 400, "log10_per_second": {"r²SCAN+rVV10": -2.4, "HSE06-D3(BJ)": -3.9, "rev-vdW-DF2": -2.9, "RPBE": -8.1, "ωB97M-V": -4.0}, "spread_in_decades": 1.6}]}, {"of": "From the adsorbed complex over the saddle. The molecule can desorb instead, so this doesn't rank gases by how readily they react.", "rates": [{"celsius": 100, "log10_per_second": {"r²SCAN+rVV10": -3.8, "HSE06-D3(BJ)": -6.5, "rev-vdW-DF2": -3.5, "RPBE": -6.4, "ωB97M-V": -5.9}, "spread_in_decades": 3.0}, {"celsius": 200, "log10_per_second": {"r²SCAN+rVV10": -0.7, "HSE06-D3(BJ)": -2.8, "rev-vdW-DF2": -0.5, "RPBE": -2.8, "ωB97M-V": -2.4}, "spread_in_decades": 2.3}, {"celsius": 300, "log10_per_second": {"r²SCAN+rVV10": 1.3, "HSE06-D3(BJ)": -0.5, "rev-vdW-DF2": 1.4, "RPBE": null, "ωB97M-V": -0.1}, "spread_in_decades": 1.9}, {"celsius": 400, "log10_per_second": {"r²SCAN+rVV10": 2.7, "HSE06-D3(BJ)": 1.2, "rev-vdW-DF2": 2.8, "RPBE": null, "ωB97M-V": 1.5}, "spread_in_decades": 1.6}]}, {"of": "Backwards from the path's end over the saddle. The molecule can desorb instead, so this doesn't rank gases by how readily they react.", "rates": [{"celsius": 100, "log10_per_second": {"r²SCAN+rVV10": -1.6, "HSE06-D3(BJ)": -3.6, "rev-vdW-DF2": -1.7, "RPBE": -5.9, "ωB97M-V": -3.7}, "spread_in_decades": 2.1}, {"celsius": 200, "log10_per_second": {"r²SCAN+rVV10": 1.1, "HSE06-D3(BJ)": -0.4, "rev-vdW-DF2": 1.1, "RPBE": null, "ωB97M-V": -0.5}, "spread_in_decades": 1.6}, {"celsius": 300, "log10_per_second": {"r²SCAN+rVV10": 2.9, "HSE06-D3(BJ)": 1.6, "rev-vdW-DF2": 2.9, "RPBE": null, "ωB97M-V": 1.5}, "spread_in_decades": 1.4}, {"celsius": 400, "log10_per_second": {"r²SCAN+rVV10": 4.1, "HSE06-D3(BJ)": 3.1, "rev-vdW-DF2": 4.1, "RPBE": null, "ωB97M-V": 3.0}, "spread_in_decades": 1.1}]}]}, "states": {"about": "All of these are r²SCAN+rVV10's, unless a key names another method. An atom's number is its place in the cell, and a bonded neighbour is any atom within about 1.3 times the sum of the covalent radii, which at a saddle can be a mere contact. Energies count from the surface before the step, with any arriving gas far away. An imaginary wavenumber is from DFT's curvature along a direction that the optimiser's model gave, so its size is a lower limit. Stiff vibrations are the harmonic ones above 1300 cm⁻¹, of the atoms around the reacting bonds alone. A slab's gap and edges are those of the whole thin slab at its k-points, surface states and underside included, so they aren't the material's own. Where a molecule has no bound empty level, its LUMO is a state of its box. The dipole is the whole cell's, and is positive where its positive end is on top.", "in_order": [{"state": "the surface before the step", "is": "a minimum", "lengths_Å": {"H102–O130": 2.94, "O105–H102": 0.97, "Si112–O130": 1.64}, "stiff_vibrations_per_cm": [1482, 1492, 1499, 3016, 3102, 3122, 3591], "bonded_neighbours_Å": {"H102": "O105 0.97", "O105": "H102 0.97, Si81 1.61", "Si112": "O98 1.61, O130 1.64, O125 1.64, C118 1.84", "O130": "C129 1.43, Si112 1.64"}, "bader_charges_e": {"H102": 0.64, "O105": -1.48, "Si112": 3.24, "O130": -1.42}, "gap_eV": {"r²SCAN+rVV10": 5.09, "HSE06-D3(BJ)": 5.83}, "band_edges_from_the_vacuum_eV": {"r²SCAN+rVV10": {"highest_filled": -6.55, "lowest_empty": -1.46}, "HSE06-D3(BJ)": {"highest_filled": -6.97, "lowest_empty": -1.13}}, "dipole_e_Å": 0.51}, {"state": "the arriving gas", "is": "a molecule of H₂O", "lengths_Å": {"O134–H135": 0.96}, "stiff_vibrations_per_cm": [1642, 3811, 3913], "bonded_neighbours_Å": {"O134": "H135 0.96, H136 0.96", "H135": "O134 0.96"}, "bader_charges_e": {"O134": -1.13, "H135": 0.57}, "homo_lumo_gap_eV": {"r²SCAN+rVV10": 7.22, "HSE06-D3(BJ)": 7.97}}, {"state": "the adsorbed complex", "is": "a minimum off the path, the lowest that was found with the gas whole, which may lie at another site", "energy_eV": -0.8, "lengths_Å": {"O134–H135": 0.97, "O134–H111": 1.62, "H136–O100": 1.8}, "bonded_neighbours_Å": {"O100": "H104 0.97, Si76 1.63", "H111": "O108 1.00", "O134": "H135 0.97, H136 0.97", "H135": "O134 0.97", "H136": "O134 0.97"}, "bader_charges_e": {"O100": -1.45, "H111": 0.66, "O134": -1.23, "H135": 0.62, "H136": 0.62, "sum over the atoms from the gas": 0.01}, "gap_eV": {"r²SCAN+rVV10": 5.09, "HSE06-D3(BJ)": 5.86}, "dipole_e_Å": 0.29}, {"state": "the path's start", "is": "a minimum", "energy_eV": 0.35, "lengths_Å": {"Si112–O134": 1.87, "H135–O105": 1.61, "H102–O130": 1.58, "O134–H135": 1.0, "O105–H102": 1.01, "Si112–O130": 1.8}}, {"state": "the saddle", "is": "a saddle", "energy_eV": 0.41, "lengths_Å": {"Si112–O134": 1.79, "H135–O105": 1.39, "H102–O130": 1.26, "O134–H135": 1.07, "O105–H102": 1.16, "Si112–O130": 1.93}, "angles_deg": {"H135–O134–Si112": 115, "O130–Si112–O134": 82, "O134–H135–O105": 158, "H102–O105–H135": 79, "O105–H102–O130": 164, "Si112–O130–H102": 106}, "imaginary_wavenumber_per_cm": 509, "bonded_neighbours_Å": {"H102": "O105 1.16, O130 1.26", "O105": "H102 1.16, Si81 1.61", "Si112": "O98 1.65, O125 1.69, O134 1.79, O130 1.93, C118 1.87", "O130": "H102 1.26, C129 1.44, Si112 1.93", "O134": "H136 0.97, H135 1.07, Si112 1.79", "H135": "O134 1.07"}, "bader_charges_e": {"H102": 0.63, "O105": -1.5, "Si112": 3.24, "O130": -1.29, "O134": -1.37, "H135": 0.67}, "gap_eV": {"r²SCAN+rVV10": 5.1, "HSE06-D3(BJ)": 5.92}, "dipole_e_Å": 0.32}, {"state": "the path's end", "is": "a minimum", "energy_eV": -0.68, "lengths_Å": {"Si112–O134": 1.64, "H135–O105": 0.98, "H102–O130": 0.97, "O134–H135": 1.68, "O105–H102": 1.9, "Si112–O130": 3.6}, "bonded_neighbours_Å": {"H102": "O130 0.97", "O105": "H135 0.98, Si81 1.61", "Si112": "O125 1.63, O98 1.64, O134 1.64, C118 1.84", "O130": "H102 0.97, C129 1.42", "O134": "H136 0.97, Si112 1.64", "H135": "O105 0.98"}, "bader_charges_e": {"H102": 0.61, "O105": -1.5, "Si112": 3.24, "O130": -1.18, "O134": -1.46, "H135": 0.66}, "gap_eV": {"r²SCAN+rVV10": 5.02, "HSE06-D3(BJ)": 5.84}, "dipole_e_Å": 0.28}, {"state": "the surface after the step", "is": "a minimum", "lengths_Å": {"Si112–O134": 1.63, "H135–O105": 0.98, "O134–H135": 1.7}, "stiff_vibrations_per_cm": [3431, 3617], "bonded_neighbours_Å": {"O105": "H135 0.98, Si81 1.60", "Si112": "O125 1.62, O134 1.63, O98 1.64, C118 1.84", "O134": "H136 0.97, Si112 1.63", "H135": "O105 0.98"}, "bader_charges_e": {"O105": -1.5, "Si112": 3.25, "O134": -1.47, "H135": 0.66}, "gap_eV": {"r²SCAN+rVV10": 5.14, "HSE06-D3(BJ)": 5.9}, "band_edges_from_the_vacuum_eV": {"r²SCAN+rVV10": {"highest_filled": -6.75, "lowest_empty": -1.61}, "HSE06-D3(BJ)": {"highest_filled": -7.19, "lowest_empty": -1.28}}, "dipole_e_Å": 0.15}, {"state": "the leaving gas", "is": "a molecule of CH₄O", "lengths_Å": {"H102–O130": 0.96}, "stiff_vibrations_per_cm": [1376, 1475, 1495, 1508, 2989, 3037, 3113, 3832], "bonded_neighbours_Å": {"H102": "O130 0.96", "O130": "H102 0.96, C129 1.42"}, "bader_charges_e": {"H102": 0.56, "O130": -1.11}, "homo_lumo_gap_eV": {"r²SCAN+rVV10": 6.43, "HSE06-D3(BJ)": 7.07}}]}, "structures": {"about": "Positions in Å of the reacting groups and the atoms that hold them, with the vacuum along +z. The slab is periodic in its plane, so two bonded atoms may be printed a cell apart. The minima and saddles are r²SCAN+rVV10's.", "the path's start": "Si81 5.09 12.34 12.80; O98 1.29 11.22 13.78; H102 3.96 12.23 14.71; O105 4.79 11.81 14.31; Si112 1.65 10.84 15.34; C118 0.34 11.42 16.56; O125 1.25 9.18 15.38; C129 2.97 12.89 16.76; O130 2.58 12.37 15.48; H131 3.53 12.15 17.33; H132 3.60 13.76 16.59; H133 2.09 13.18 17.33; O134 3.34 10.06 15.47; H135 4.08 10.53 14.98; H136 3.31 9.13 15.21", "the saddle": "Si81 5.07 12.34 12.81; O98 1.31 11.21 13.82; H102 3.79 12.26 14.76; O105 4.76 11.81 14.30; Si112 1.79 10.73 15.32; C118 0.71 11.29 16.74; O125 1.35 9.10 15.31; C129 3.16 12.94 16.67; O130 2.72 12.41 15.40; H131 3.62 12.16 17.28; H132 3.90 13.72 16.47; H133 2.31 13.36 17.20; O134 3.45 10.08 15.36; H135 4.18 10.67 14.85; H136 3.51 9.15 15.09", "the path's end": "Si81 5.12 12.35 12.82; O98 1.28 11.03 13.90; H102 3.72 13.13 15.04; O105 4.96 11.87 14.36; Si112 1.72 10.22 15.26; C118 1.20 11.25 16.69; O125 1.07 8.73 15.28; C129 3.34 14.04 16.75; O130 2.97 13.59 15.46; H131 3.83 13.24 17.31; H132 4.01 14.90 16.70; H133 2.43 14.32 17.28; O134 3.35 9.96 15.26; H135 4.38 11.13 14.63; H136 3.69 9.14 14.86"}, "notes_on_the_results": {"doubts": ["The path's start lies 1.16 eV above the adsorbed complex. No path up to it was converged, so a higher saddle may lie there. Or a much easier way may start from that complex."]}, "run_times": ["search for the lowest product with the learned potential PET-MAD and D3(BJ), 2 runs (136 to 139 atoms): 753 to 1,407 s each on 16 vCPUs (AMD EPYC).", "first guesses at the step's saddles with the learned potential PET-MAD and D3(BJ), 2 runs (136 to 139 atoms): 324 to 440 s each on 16 vCPUs (Intel Xeon).", "relaxations with a learned potential, and not DFT, 3 runs (130 to 136 atoms): 53 to 81 s each on one shared H100.", "checks of the proposed structures with the learned potential PET-MAD and D3(BJ), 3 runs (136 to 139 atoms): 46 to 2,617 s each on 8 vCPUs (AMD EPYC, Intel Xeon).", "r²SCAN+rVV10 relaxation in our DFT code, with the learned potential PET-MAD choosing the steps, 17 runs (112 to 136 atoms): 40 to 196 s each on 16 vCPUs (AMD EPYC).", "r²SCAN+rVV10 single point in our DFT code, with a search for lower electronic states, 20 runs (112 to 136 atoms): 43 to 224 s each on 16 vCPUs (AMD EPYC, Intel Xeon).", "r²SCAN+rVV10 relaxation of a molecule in our DFT code, with the learned potential PET-MAD choosing the steps (27 atoms): 42 s on 16 vCPUs (AMD EPYC).", "r²SCAN+rVV10 single point of a molecule in our DFT code, with a search for lower electronic states (27 atoms): 62 s on 16 vCPUs (AMD EPYC).", "search for the step's paths with the learned potential PET-MAD and D3(BJ) (136 atoms): 9,443 s on 16 vCPUs (AMD EPYC).", "searches for saddles and their ends with a learned potential, and not DFT, 3 runs (136 atoms): 48 to 218 s each on one shared H100.", "turning groups about their bonds, with no energies: 2 s on 4 vCPUs (Intel Xeon).", "r²SCAN+rVV10 relaxation of a molecule in our DFT code, with the learned potential PET-MAD choosing the steps, 3 runs (3 to 6 atoms): 12 to 44 s each on 8 vCPUs (AMD EPYC, Intel Xeon).", "r²SCAN+rVV10 single point of a molecule in our DFT code, with a search for lower electronic states, 3 runs (3 to 6 atoms): 15 to 26 s each on 8 vCPUs (AMD EPYC).", "r²SCAN+rVV10 search for saddles and their ends in our DFT code, with the learned potential PET-MAD choosing the steps, 2 runs (136 atoms): 1,615 to 1,964 s each on 16 vCPUs (AMD EPYC, Intel Xeon).", "rev-vdW-DF2 single point in our DFT code, with a search for lower electronic states, 2 runs (130 to 133 atoms): 63 to 85 s each on 16 vCPUs (AMD EPYC).", "RPBE single point in our DFT code, with a search for lower electronic states, 2 runs (130 to 133 atoms): 48 to 52 s each on 16 vCPUs (AMD EPYC, Intel Xeon).", "HSE06-D3(BJ) single point in our DFT code, with a search for lower electronic states, 2 runs (130 to 133 atoms): 13 to 15 s each on one H200.", "ωB97M-V single point in our DFT code, with a search for lower electronic states, 2 runs (130 to 133 atoms): 30 s each on one H200.", "rev-vdW-DF2 single point of a molecule in our DFT code, with a search for lower electronic states, 2 runs (3 to 6 atoms): 11 to 23 s each on 8 vCPUs (AMD EPYC, Intel Xeon).", "RPBE single point of a molecule in our DFT code, with a search for lower electronic states, 2 runs (3 to 6 atoms): 6 to 14 s each on 8 vCPUs (AMD EPYC, Intel Xeon).", "HSE06-D3(BJ) single point of a molecule in our DFT code, with a search for lower electronic states, 2 runs (3 to 6 atoms): 12 to 24 s each on 8 vCPUs (AMD EPYC, Intel Xeon).", "ωB97M-V single point of a molecule in our DFT code, with a search for lower electronic states, 2 runs (3 to 6 atoms): 34 to 50 s each on 8 vCPUs (AMD EPYC).", "rev-vdW-DF2 single points on 4 structures in our DFT code, with a search for lower electronic states (136 atoms): 423 s on 16 vCPUs (AMD EPYC).", "RPBE single points on 4 structures in our DFT code, with a search for lower electronic states (136 atoms): 173 s on 16 vCPUs (AMD EPYC).", "HSE06-D3(BJ) single points on 4 structures in our DFT code, with a search for lower electronic states (136 atoms): 49 s on one H200.", "ωB97M-V single points on 4 structures in our DFT code, with a search for lower electronic states (136 atoms): 117 s on one H200.", "r²SCAN+rVV10 force constants by finite differences in our DFT code, 5 runs (130 to 136 atoms): 732 to 1,816 s each on 16 vCPUs (AMD EPYC, Intel Xeon).", "r²SCAN+rVV10 force constants by finite differences in our DFT code, 2 runs (3 to 6 atoms): 35 to 142 s each on 8 vCPUs (AMD EPYC, Intel Xeon)."]}